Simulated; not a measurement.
{"formula": "CsTl2AgI4", "space_group": "Cmcm", "property": "relaxed structure and formation energy", "method": {"name": "r²SCAN+rVV10", "program": "our DFT code"}, "notes": ["A learned potential took the relaxation's first steps, and DFT finished it. No distortion of lower symmetry was looked for, except any that an order of spins or orbitals brings, so the crystal may be unstable against one.", "The values with spin–orbit coupling rest on a further run, with no atom moved. All the others leave it out. In our tests on six compounds, our DFT code and VASP differed by 0.01 eV per atom on average in the coupling's effect on the formation energy.", "The hull is built from a list of measured and predicted phases of these elements, in the same method. Most of those were relaxed by a learned potential and then loosely by DFT, which in a few left the potential's cell as it was.", "In our tests the cohesive energies of 22 transition metals missed by 0.4 eV per atom on average, and a compound carries its elements' errors in proportion.", "Without spin–orbit coupling, which lowers free atoms of Tl, Pb, Bi and Po, the cohesive energy is too high.", "A label such as I1 counts that element's sites, in the structure's order.", "The formation energy is relative to bcc Cs, hcp Tl, fcc Ag and solid I₂.", "Our list of phases has no other structure of this formula, so none was compared.", "r²SCAN+rVV10 puts Cu's and Ag's filled d levels too high, so such a compound's gap is typically 1 to 2 eV too narrow, and can close.", "With spin–orbit coupling a gap in r²SCAN+rVV10 is usually too narrow, so it needn't be nearer the real one than the gap without."], "values": {"formation_energy_eV_per_atom": -0.86, "energy_above_hull_meV_per_atom": 33, "cohesive_energy_eV_per_atom": 2.67, "band_gap_eV": 2.62, "gap_is_direct": true, "least_direct_gap_eV": 2.62, "density_g_per_cm3": 5.61, "volume_Å3_per_atom": 42.81, "magnetic_order": "none", "formation_energy_with_spin_orbit_eV_per_atom": -0.811, "band_gap_with_spin_orbit_eV": 2.31, "least_direct_gap_with_spin_orbit_eV": 2.31, "dimensions_of_bonding": 3, "is_polar": false, "nearest_neighbours_Å": {"Ag–I": 2.84, "Tl–I": 3.39, "Cs–I": 3.82}, "neighbours": {"Cs": "8 I (2 at 3.82, 4 at 3.83 and 2 at 4.63 Å) and 3 Ag (2 at 4.49 and 1 at 4.51 Å) [1 more I at 5.34 Å]", "Tl": "6 I at 3.39 to 3.53 Å [TlI₆ octahedron, angles 83 to 94°]", "Ag": "4 I (2 at 2.84 and 2 at 2.87 Å) [AgI₄ tetrahedron, angles 102 to 115°]", "I1": "4 Tl at 3.40 Å and 2 Cs at 4.63 Å", "I2": "2 Ag at 2.87 Å (115° apart), 2 Tl at 3.49 Å and 2 Cs at 3.82 Å", "I3": "1 Ag at 2.84 Å, 3 Tl (1 at 3.39 and 2 at 3.53 Å) and 2 Cs at 3.83 Å"}, "lowest_mixture_of_other_formulas": [{"formula": "Tl2AgI3", "space_group": "R-3", "share_of_atoms": 0.75, "formation_energy_eV_per_atom": -0.59, "structure_is_from": "the Materials Project"}, {"formula": "CsI", "space_group": "Pm-3m", "share_of_atoms": 0.25, "formation_energy_eV_per_atom": -1.802, "structure_is_from": "the Materials Project"}], "energy_above_that_mixture_meV_per_atom": 33}, "structure": {"cell": {"a": 4.833, "b": 16.593, "c": 17.08}, "sites": [["Cs", "4c", 0, 0.1078, 0.25], ["Tl", "8f", 0, 0.3675, 0.0545], ["Ag", "4c", 0, 0.836, 0.25], ["I", "4a", 0, 0, 0], ["I", "4c", 0, 0.4297, 0.25], ["I", "8f", 0, 0.2721, 0.621]], "relaxed_in": "r²SCAN+rVV10", "before_relaxation": {"source": "a calculated one from the Alexandria database", "space_group": "Cmcm", "cell": {"a": 4.943, "b": 16.927, "c": 17.566}, "sites": [["Cs", "4c", 0, 0.11, 0.25], ["Tl", "8f", 0, 0.3685, 0.0524], ["Ag", "4c", 0, 0.8356, 0.25], ["I", "4a", 0, 0, 0], ["I", "4c", 0, 0.4272, 0.25], ["I", "8f", 0, 0.2695, 0.6218]]}}, "notes_on_the_results": {"notes": ["Through its 6 I, Tl shares edges with 5 Tl and 2 Ag, and corners with 3 Tl (Tl–I–Tl 146 to 180°) and 1 Ag. Through its 4 I, Ag shares edges with 4 Tl, and corners with 2 Tl and 2 Ag (Ag–I–Ag 115°). That count leaves out Cs.", "No moments survive from a start with parallel spins.", "The band gap is direct, at the zone-boundary point k = (0, 1, 0). Here k is in the reciprocal axes of the conventional cell."], "on_the_method": {"known_error": "On compounds with a large volume per atom in our tests, it missed measured formation enthalpies by 0.06 eV per atom and volumes by 1.7% on average. Its competing phases and elements may have used any of our builds. Put on one zero, their energies agreed within 0.13 meV per atom in nine of ten, but about one magnetic run in fifty ended in another state."}}, "run_times": {"relaxation_and_ground_state": ["The learned potential PET-MAD, first guess at the structure, which DFT may not use (16 atoms): 16 s on 4 vCPUs (AMD EPYC).", "Our DFT code, r²SCAN+rVV10 single point, 2 runs (16 atoms, 12 k-points): 23 s and 42 s (spin-polarised) on 4 vCPUs (Intel Xeon).", "Our DFT code, r²SCAN+rVV10 relaxation, 2 runs (16 atoms): 18 s (12 k-points, 6 steps) and 18 s (80 k-points, 2 steps) on 16 vCPUs (Intel Xeon).", "Our DFT code, r²SCAN+rVV10 single point with band energies (16 atoms, 12 k-points, bands at 31 k-points): 13 s on 16 vCPUs (Intel Xeon).", "Our DFT code, r²SCAN+rVV10 single point with band energies (16 atoms, 12 k-points, bands at 10 k-points): 37 s on 4 vCPUs (Intel Xeon).", "Our DFT code, r²SCAN+rVV10+SOC single point with band energies, 2 runs (16 atoms, 12 k-points): 17 s (with a search for the band edges over many further k-points) and 19 s (bands at 8 k-points) on 16 vCPUs.", "Together these used 31 vCPU-minutes."]}}